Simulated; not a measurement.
{"formula": "Mg2Pd6B", "space_group": "P4/mmm", "property": "plasma frequency and Fermi velocity", "method": {"name": "r²SCAN", "program": "The DFT code and BoltzTraP2 26.3.1", "known_error": "In our tests on 28 metals, its plasma frequencies missed the measured ones by 13% in the median and were mostly too high, most of all in the magnets Fe and FeSn, at 1.7 and 2.6 times the measured."}, "notes": ["BoltzTraP2 interpolated the bands from 147 irreducible k-points. The sums over the Fermi surface are at 300 K, without spin–orbit coupling. The plasma frequency is Drude's, unscreened. All electrons are taken to have one mean free path λ, which isn't calculated. Correlations that make electrons heavier are left out."], "values": {"plasma_frequency_eV": 4.37, "rms_fermi_velocity_1e5_m_per_s": 5.9, "resistivity_times_mean_free_path_1e-16_ohm_m2": 16.7, "lowest_plasma_frequency_eV": 3.93, "highest_plasma_frequency_eV": 5.13, "resistivity_times_mean_free_path_along_best_axis_1e-16_ohm_m2": 12.2, "resistivity_times_mean_free_path_along_worst_axis_1e-16_ohm_m2": 20.5}, "structure": {"cell": {"a": 4.161, "c": 7.622}, "sites": [["Mg", "2g", 0, 0, 0.2607], ["Pd", "2e", 0, 0.5, 0.5], ["Pd", "2f", 0, 0.5, 0], ["Pd", "2h", 0.5, 0.5, 0.265], ["B", "1c", 0.5, 0.5, 0]], "relaxed_in": "r²SCAN", "starting_structure": "a calculated one, made by putting other elements into a structure from the Materials Project or the Crystallography Open Database and relaxing it with the learned potential PET-OMat"}, "ground_state": {"method": "r²SCAN", "program": "dft", "energy_above_hull_meV_per_atom": 68, "magnetic_order": "none"}, "notes_on_the_results": {"notes": ["The plasma frequency is 3.93 eV in the ab plane and 5.13 along c, with a root mean square of 4.37. On their own k-mesh, these sums have 0.31 states per eV and atom at the Fermi level.", "The resistivity times λ is 20.5 × 10⁻¹⁶ Ω m² in the ab plane and 12.2 along c, with a harmonic mean of 16.7.", "The remaining notes are on the crystal's structure and ground state.", "The crystal lies 68 meV per atom above another structure of this formula, one from Alexandria in space group Fm-3m."]}, "run_times": {"this_property": ["r²SCAN single point with band energies, 2 runs (9 atoms, 384 k-points): 12 s (bands at 65 k-points) and 13 s (bands at 147 k-points) on 4 vCPUs (AMD EPYC).", "r²SCAN single point with band energies (9 atoms, 384 k-points, bands at 320 k-points): 16 s on 16 vCPUs (AMD EPYC).", "BoltzTraP2, band interpolation and Boltzmann transport, 2 runs (9 atoms, 7 bands): 9 s (65 irreducible k-points) and 9 s (147 irreducible k-points) on 4 vCPUs (AMD EPYC).", "Together these used 7.1 vCPU-minutes."]}}